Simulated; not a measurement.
{"formula": "CuBr", "space_group": "F-43m", "property": "relaxed structure and ground state", "method": {"name": "OFR2", "program": "VASP 6.6.1", "in_general": "The crystal is relaxed with density functional theory in VASP, a plane-wave PAW code, using OFR2, a meta-GGA functional that takes the density's Laplacian in place of the orbitals' kinetic energy, with spin. DFT starts from a learned potential's guess (PET-MAD or PET-OMat) where that lies near the starting structure, and from the starting structure too where the guess goes far. A few collinear magnetic orders are tried wherever a moment survives, and the relaxation keeps the starting symmetry unless such an order lowers it. All this is at 0 K, for perfectly ordered crystals, without zero-point energy, spin–orbit coupling, a Hubbard U or long-range dispersion forces. VASP gives the energies, forces and stresses, and our own optimiser moves the atoms and the cell, with the stress corrected for the finite cutoff. In our tests 14 of 17 magnets with up to four atoms gave a result, for 4 to 38 core-hours each, and most larger ones hadn't after three hours on 16 CPUs. Its stress missed its energy's slope by enough to move the volumes of elemental H, Mn and Fe by 4 to 5%, and its forces on Zr were noisy by up to 0.08 eV/Å. Two elements that it doesn't take here converged in it to energies that seem too low by over 0.1 eV per atom, and a compound could do the same.", "caveats": ["In our tests this functional took one or more elements, which it isn't run on, to energies that seem too low by over 0.1 eV per atom. A compound could do the same."]}, "structure": {"cell": {"a": 5.587}, "sites": [["Cu", "4a", 0, 0, 0], ["Br", "4c", 0.25, 0.25, 0.25]], "relaxed_in": "OFR2", "starting_structure": "a measured one from the Crystallography Open Database", "before_relaxation": {"space_group": "F-43m", "cell": {"a": 5.695}, "sites": [["Cu", "4a", 0, 0, 0], ["Br", "4c", 0.25, 0.25, 0.25]]}}, "values": {"volume_Å3_per_atom": 21.8, "density_g_per_cm3": 5.46, "formation_energy_eV_per_atom": -0.253, "band_gap_eV": 0.61, "least_direct_gap_eV": 0.61, "magnetic_order": "none"}, "measured": ["Measured at an unlisted temperature: a = 5.695 Å (Hull and Keen, Physical Review B, 1994; COD 9013929). The relaxed volume is 5.6% smaller."], "notes_on_the_results": {"notes": ["Relaxed CuBr: space group F-43m, 2 atoms in the primitive cell, 21.80 Å³ per atom, 5.46 g/cm³", "Neighbours: Cu has 4 Br at 2.42 Å [CuBr₄ tetrahedron]. Br has 4 Cu at 2.42 Å. The shortest Cu–Cu distance is 3.95 Å.", "Formation energy: −0.253 eV per atom, from fcc Cu (space group Fm-3m) and solid Br₂ (space group Cmce).", "Magnetism: no moments. No lower state came from starting with parallel or opposed spins.", "Band gap (OFR2): 0.61 eV, direct, at Γ."]}, "run_times": {"this_calculation": ["VASP, OFR2 single point, 5 runs: from 23 s (2 atoms, 6×6×6 k-mesh, light settings) to 36 s (4 atoms, 108 k-points, spin-polarised, light settings) on 4 vCPUs, summing to 2.4 min.", "The learned potential PET-OMat, finite-difference Hessian to precondition DFT's relaxation, 2 runs (2 atoms): 8 to 9 s each on 4 vCPUs (AMD EPYC).", "VASP, OFR2 relaxation, 2 runs (2 atoms, 3 steps): 50 s (432 k-points) and 64 s (6×6×6 k-mesh) on 4 vCPUs.", "VASP, OFR2 single point with band energies (2 atoms, 432 k-points, bands at 110 k-points): 45 s on 4 vCPUs (Intel Xeon).", "Together these used 21 vCPU-minutes."]}}